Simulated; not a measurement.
{"formula": "Ba2Mn2Sb2O", "space_group": "P6_3/mmc", "property": "Raman spectrum", "method": {"name": "harmonic modes at Γ, from force constants by displacements in r²SCAN+rVV10", "program": "The DFT code, with our own scripts for the modes and their symmetries", "known_error": "In our tests on 11 magnets with a gap, ten of them with a U, half of 62 measured Raman lines were met within 1.2%, and nine in ten within 3.8%."}, "notes": ["Only a few kinds of bond are examined in naming a mode's motion, so it may also stretch others.", "At third order the DFT code takes a magnet only in a GGA without a U, whose gap is usually far too narrow, and the response may then be several times too large.", "The magnetic order has less symmetry than the atoms, and the modes are averaged over its domains, so any splitting that it causes is left out.", "Scattering by magnons is left out.", "The values leave out spin–orbit coupling.", "The remaining notes are on the crystal's structure and ground state.", "A non-collinear magnetic order, of which none was calculated, may be lower.", "Without a U, the gap in r²SCAN+rVV10 of a compound with moments on an open d shell can be several times too narrow.", "r²SCAN+rVV10 can choose the wrong magnetic order, or give one to a crystal that really has none."], "caution": "The crystal's structure or ground state is in some doubt; see the notes after the results.", "structure": {"cell": {"a": 4.703, "c": 19.81}, "sites": [["Ba", "2a", 0, 0, 0], ["Ba", "2b", 0, 0, 0.25], ["Mn", "4f", "1/3", "2/3", 0.1506], ["Sb", "4f", "1/3", "2/3", 0.6147], ["O", "2c", "1/3", "2/3", 0.25]], "relaxed_in": "r²SCAN+rVV10", "starting_structure": "a measured one from the Crystallography Open Database"}, "values": {"lines_allowed_by_symmetry": 8, "strongest_line_cm-1": null, "strongest_line_percent_of_area": null, "strongest_line_efficiency_1e-9_per_cm_per_sr": null, "total_efficiency_1e-9_per_cm_per_sr": null, "lines": [{"frequency_cm-1": 38, "symmetry": "E2g", "kinetic_energy_and_motion": "Ba 38%, Sb 36%, Mn 22%"}, {"frequency_cm-1": 76, "symmetry": "E1g", "kinetic_energy_and_motion": "Sb 75%, Mn 25%"}, {"frequency_cm-1": 99, "symmetry": "A1g", "kinetic_energy_and_motion": "Sb 98%"}, {"frequency_cm-1": 102, "symmetry": "E2g", "kinetic_energy_and_motion": "Ba 55%, Sb 41%"}, {"frequency_cm-1": 182, "symmetry": "E1g", "kinetic_energy_and_motion": "Mn 75%, Sb 25%; turns Mn₂O groups"}, {"frequency_cm-1": 184, "symmetry": "E2g", "kinetic_energy_and_motion": "Mn 73%, Sb 23%; shifts Mn₂O groups"}, {"frequency_cm-1": 231, "symmetry": "A1g", "kinetic_energy_and_motion": "Mn 98%; stretches Mn–O symmetrically"}, {"frequency_cm-1": 268, "symmetry": "E2g", "kinetic_energy_and_motion": "O 96%; bends Mn₂O groups"}], "optical_modes_by_where_symmetry_allows_them": {"Raman": "2A1g + 2E1g + 4E2g", "infrared": "4A2u + 4E1u", "neither Raman nor infrared": "4B1g + 3B2u + 3E2u"}}, "ground_state": {"method": "r²SCAN+rVV10", "program": "dft", "energy_above_hull_meV_per_atom": 0, "magnetic_order": "antiferromagnetic"}, "notes_on_the_results": {"notes": ["The run for the Raman lines' strengths gave no result.", "A separate calculation of its harmonic spectrum, by frozen waves, found no imaginary mode at its own wavevectors.", "The remaining notes are on the crystal's structure and ground state.", "In its magnetic order, a distortion strains the crystal by up to 0.4% and shifts atoms by up to 0.02 Å, which is averaged out in the structure that is given."]}, "run_times": {"this_property": ["r²SCAN+rVV10 finite-difference Γ-point phonons with their ground state, 2 runs (28 atoms, spin-polarised): 58 min (30 k-points) and 2.3 h (120 k-points) on 16 vCPUs (AMD EPYC).", "PBEsol single point (28 atoms, 18 k-points, spin-polarised): 48 s on 4 vCPUs (Intel Xeon).", "PBEsol DFPT Raman tensors and χ⁽²⁾ with their ground state, stopped by an error (28 atoms, 30 k-points, spin-polarised): 23 min on 16 vCPUs (Intel Xeon).", "Together these used 58 vCPU-hours."]}}